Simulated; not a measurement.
{"formula": "HfTiNi2Cu2Ga2", "space_group": "P-4m2", "property": "plasma frequency and Fermi velocity", "method": {"name": "r²SCAN", "program": "The DFT code and BoltzTraP2 26.3.1", "known_error": "In our tests on 28 metals, its plasma frequencies missed the measured ones by 13% in the median and were mostly too high, most of all in the magnets Fe and FeSn, at 1.7 and 2.6 times the measured."}, "notes": ["BoltzTraP2 interpolated the bands from 189 irreducible k-points. The sums over the Fermi surface are at 300 K, without spin–orbit coupling. The plasma frequency is Drude's, unscreened. All electrons are taken to have one mean free path λ, which isn't calculated. Correlations that make electrons heavier are left out."], "structure": {"cell": {"a": 4.219, "c": 6.03}, "sites": [["Hf", "1a", 0, 0, 0], ["Ti", "1c", 0.5, 0.5, 0.5], ["Ni", "2g", 0, 0.5, 0.2627], ["Cu", "2g", 0, 0.5, 0.7349], ["Ga", "1b", 0.5, 0.5, 0], ["Ga", "1d", 0, 0, 0.5]], "relaxed_in": "r²SCAN", "starting_structure": "a calculated one from the Open Quantum Materials Database"}, "values": {"plasma_frequency_eV": 3.34, "rms_fermi_velocity_1e5_m_per_s": 3.88, "resistivity_times_mean_free_path_1e-16_ohm_m2": 17.7, "lowest_plasma_frequency_eV": 3.2, "highest_plasma_frequency_eV": 3.41, "resistivity_times_mean_free_path_along_best_axis_1e-16_ohm_m2": 16.9, "resistivity_times_mean_free_path_along_worst_axis_1e-16_ohm_m2": 19.7}, "ground_state": {"method": "r²SCAN", "program": "dft", "energy_above_hull_meV_per_atom": 40, "magnetic_order": "none"}, "notes_on_the_results": {"notes": ["The plasma frequency is 3.41 eV in the ab plane and 3.20 along c, with a root mean square of 3.34. On their own k-mesh, these sums have 0.38 states per eV and atom at the Fermi level.", "The resistivity times λ is 16.9 × 10⁻¹⁶ Ω m² in the ab plane and 19.7 along c, with a harmonic mean of 17.7."]}, "run_times": {"this_property": ["r²SCAN single point with band energies, 2 runs (8 atoms, 392 k-points): 20 s (bands at 75 k-points) and 30 s (bands at 189 k-points) on 4 vCPUs (AMD EPYC).", "r²SCAN single point with band energies (8 atoms, 392 k-points, bands at 320 k-points): 16 s on 16 vCPUs (AMD EPYC).", "BoltzTraP2, band interpolation and Boltzmann transport, 2 runs (8 atoms, 6 bands): 5 s (75 irreducible k-points) and 5 s (189 irreducible k-points) on 4 vCPUs (AMD EPYC).", "Together these used 8.3 vCPU-minutes."]}}